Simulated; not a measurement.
{"formula": "KTl2Sn2Br7", "space_group": "Imm2", "property": "Mössbauer parameters", "of": {"nucleus": "119Sn"}, "method": {"name": "r²SCAN+rVV10", "program": "dft", "known_error": "In our tests its isomer shifts missed 27 measured ones by 0.12 mm/s on average, and its splittings were typically a quarter off, and too large for tin(II)."}, "notes": ["The parameters are for atoms at rest. Velocities are for the γ ray of 23.87 keV. The splitting has the sign of eQVzz, for the excited level's tabulated quadrupole moment Q of −132 mb (Stone, IAEA, INDC(NDS)-0833, 2021).", "The isomer shift is against CaSnO₃ or SnO₂, from the density at the nucleus by a straight line that is fitted to the measured shifts of 27 sites. How well it ranks similar crystals hasn't been tested.", "Spin–orbit coupling is left out, which can move the gradients at and beside Tl and Sn. In our tests it moved some heavy elements' by next to nothing, and Bi's in Bi₂Se₃ by over half.", "The remaining notes are on the crystal's structure and ground state.", "Without spin–orbit coupling, the gap in r²SCAN+rVV10 of a halide of Tl or Pb is typically about 10% too narrow.", "With spin–orbit coupling a gap in r²SCAN+rVV10 is usually too narrow, so it needn't be nearer the real one than the gap without."], "values": {"sites": {"Sn": {"isomer_shift_mm_per_s": 3.77, "quadrupole_splitting_mm_per_s": 0.73, "Vzz_1e21_V_per_m2": -8.26, "asymmetry": 0.63, "Vzz_axis": "towards a neighbouring Br"}}}, "structure": {"cell": {"a": 5.756, "b": 24.38, "c": 6.418}, "sites": [["K", "2a", 0, 0, 0], ["Tl", "4d", 0, 0.2906, 0.512], ["Sn", "4d", 0, 0.387, 0.909], ["Br", "2b", 0, 0.5, 0.7916], ["Br", "4d", 0, 0.1135, 0.3517], ["Br", "4d", 0, 0.2662, 1.034], ["Br", "4d", 0, 0.4163, 0.3101]], "relaxed_in": "r²SCAN+rVV10", "starting_structure": "a calculated one from the Alexandria database"}, "ground_state": {"method": "r²SCAN+rVV10", "program": "dft", "energy_above_hull_meV_per_atom": 81, "magnetic_order": "none"}, "notes_on_the_results": {"notes": ["By Löwdin's projections, Sn's valence shell holds 1.83 s and 1.58 p electrons, of which the p orbital along the axis of Vzz holds 0.56 electrons, and the two across it 0.51 each on average. These counts move charge from anions to cations, so they compare only between sites with like neighbours, and to about 0.03 electron. In our tests an imbalance of under 0.2 electron followed the gradient poorly. In a few test crystals an s electron was worth about +3.6 mm/s of shift, and a p electron −0.4."]}, "run_times": {"this_property": ["r²SCAN+rVV10 single point with electric field gradients (12 atoms, 100 k-points): 88 s on 4 vCPUs (Intel Xeon).", "r²SCAN+rVV10 single point (12 atoms, 100 k-points): 1.8 min on 4 vCPUs (Intel Xeon).", "Together these used 13 vCPU-minutes."]}}